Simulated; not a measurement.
{"material": "amorphous SiO₂/largely crystalline HfO₂ with an oxide layer of 50% Sr and 50% Ti", "family": "dipole layers between amorphous silica and largely crystalline hafnia", "design": {"dopant": "Sr", "codopant": "Ti", "share": 50}, "added_cations_1e14_per_cm2": {"Sr": 3.63, "Ti": 3.63}, "method": "Learned potentials made this structure. NEP89 quenched the two films, and PET-MAD relaxed them, and then, with every mass set to 25 u, melted the middle of the stack at 5000 K, held it at 3200 K for 4.5 ps, cooled it to 1400 K in 9 ps and then to 100 K, and relaxed it. r²SCAN at 500 eV (PAW, Γ point, dipole correction) then relaxed it for up to 12 steps, towards 0.12 eV/Å. Atoms tagged 0 stayed where the potentials put them, and those tagged 2 moved as one body. The undoped stacks' and crystalline oxides' values were calculated beforehand in the DFT code, with the same PAW files. A threshold shift is the vacuum step of a blank, which is the same stack with a layer of HfO₂, less this stack's.", "check_against_measurements": "This method missed its check: for six elements, differences between mean shifts were 0.32 V off, where 0.25 was allowed and predicting no change gives 0.44. That supports a large change's direction, and not its size. The other quantities are unchecked. Measured with Sr alone, in other stacks: the most negative of five caps of unknown dose (Kirsch et al., Applied Physics Letters, 2008), whose shifts were 0.25 to 0.6 V in size (Sivasubramani et al., VLSI Symposium 2007). Measured with Ti alone, in other stacks: about +0.25 V for 1 nm of its oxide (Maeng et al., Applied Physics Letters 96, 082905, 2010).", "limits": "There is no silicon channel, gate metal or fixed charge, and the layer was put at the interface by hand. The potentials have no explicit long-range electrostatics. PET-MAD's energies favour large dipoles more than r²SCAN's do, so it probably exaggerates differences between layers. The slab's free faces can set its gap. The melt's height is fixed by an assumed volume for each oxide, which the added thickness mostly repeats.", "note": "This is one small glass. Its step scatters from glass to glass by 0.6 to 1.2 V, depending on the layer, so only the mean of many is a prediction. A state's shares are as the DFT code divides it among the atoms, and another division would give other shares.", "zero_of_the_shifts": "The blank only adds HfO₂ to HfO₂, which should shift nothing, yet its vacuum step lies 0.26 ± 0.05 V from that of the stack with no layer, for an unknown cause. So the zero of these shifts is unsure by about that much, and those from the blank were mostly more negative than the measured ones.", "threshold_shift_of_all_cells_V": {"mean": -0.597, "standard_error": 0.075, "cells": 128, "mean_from_the_stack_with_no_layer": -0.332}, "r2SCAN": {"vacuum_step_hafnia_less_silica_eV": -0.81, "slab_gap_eV": 3.837, "highest_filled_state_shares": {"O": 0.95, "Si": 0.03, "Hf": 0.01, "Sr": 0.0, "Ti": 0.01}, "lowest_empty_state_shares": {"O": 0.21, "Si": 0.0, "Hf": 0.05, "Sr": 0.0, "Ti": 0.74}, "threshold_shift_V": -0.485, "largest_force_left_eV_per_angstrom": 0.092, "dopants": {"Sr": {"effective_coordination_number": 6.32, "oxygen_bond_angstrom": 2.619, "share_of_its_oxygens_on_Si": 0.36, "share_of_its_oxygens_on_Hf": 0.6}, "Ti": {"effective_coordination_number": 4.36, "oxygen_bond_angstrom": 1.867, "share_of_its_oxygens_on_Si": 0.26, "share_of_its_oxygens_on_Hf": 0.68}}, "Si_O_Si_bridges": 44, "oxygens_on_one_Si": 8, "O_O_bonds": 0}, "structure_from_the_learned_potentials": {"cell_angstrom": [10.5, 10.5, 29.0], "elements": "O O Si O O O O Si O O O Si O O O Si O Si Si O O O O O O O Si O Si Si O O O Si O O Si O Si O Si O O O O Si O O Si O Si O O O O Si O O Si O O Si Si O O Si Si O Si Si O O O O Hf O O O O O O O O O Hf Hf O Hf Hf O O Hf O Hf O O O Hf O Hf Hf O O O O O O Hf Hf O O O Hf Hf O O Hf O Hf O O Hf O O O Hf O O O O Hf Hf O Hf O O O Hf O O O O Hf Hf O Sr Sr Sr O Ti Sr Ti O O O O O Ti O O O Ti O O", "tags": "10001001100001100100101100100110101011111001100111110011100001001111001122121112221222121112211211212121222122111212121122221221111222112111212111111111111111111111", "positions_angstrom": [[6.458, 9.315, 9.897], [10.329, 9.98, 5.505], [3.38, 1.358, 6.208], [6.757, 5.049, 8.402], [0.687, 9.599, 10.072], [6.169, 8.656, 5.705], [4.841, 9.188, 7.888], [3.3, 9.023, 11.868], [2.843, 7.247, 19.69], [3.032, 5.545, 5.28], [8.821, 7.913, 5.581], [7.364, 7.682, 6.249], [7.902, 3.769, 6.433], [7.887, 7.322, 10.499], [3.049, 2.312, 10.546], [0.332, 0.782, 6.324], [10.494, 8.426, 7.614], [4.06, 2.122, 9.262], [10.331, 9.633, 8.703], [9.469, 2.91, 8.43], [9.028, 5.062, 10.182], [4.723, 3.605, 9.03], [6.15, 4.475, 11.168], [4.921, 0.776, 9.694], [10.488, 4.592, 6.725], [1.016, 7.548, 5.315], [9.957, 3.846, 9.668], [3.54, 8.05, 5.943], [9.413, 3.357, 6.869], [6.467, 3.578, 12.495], [5.973, 1.934, 12.348], [0.295, 0.471, 7.927], [10.028, 2.822, 10.891], [10.304, 8.426, 5.983], [7.92, 3.513, 13.109], [1.853, 0.997, 5.888], [0.453, 8.639, 11.405], [9.164, 6.156, 12.661], [2.72, 1.649, 11.994], [5.321, 1.028, 14.932], [10.283, 2.596, 12.481], [9.912, 2.078, 6.001], [6.963, 6.157, 5.945], [7.14, 2.659, 9.625], [0.856, 4.557, 9.198], [3.625, 4.202, 6.046], [1.872, 6.428, 7.446], [1.908, 8.228, 11.981], [7.661, 8.399, 9.332], [3.98, 8.822, 10.393], [6.262, 3.956, 9.562], [9.964, 9.273, 12.499], [3.558, 1.579, 7.815], [3.666, 2.724, 5.357], [3.52, 2.066, 13.363], [4.946, 9.676, 9.427], [2.939, 0.081, 11.902], [4.324, 0.111, 5.741], [2.386, 6.914, 5.962], [5.187, 4.408, 6.414], [7.48, 7.823, 7.848], [9.115, 6.408, 11.071], [4.714, 9.126, 6.286], [2.556, 3.998, 7.27], [10.424, 7.266, 10.705], [9.709, 5.321, 13.967], [5.085, 2.092, 13.762], [1.271, 1.988, 12.525], [6.7, 4.818, 6.791], [1.29, 4.928, 7.682], [0.462, 5.972, 14.81], [8.788, 9.6, 9.231], [6.367, 5.793, 23.655], [1.117, 8.547, 21.895], [1.938, 5.661, 16.105], [1.108, 5.819, 21.704], [4.198, 8.619, 13.132], [0.923, 2.314, 18.388], [6.315, 1.88, 19.842], [4.621, 8.549, 21.883], [4.619, 0.574, 21.698], [6.367, 0.543, 23.651], [8.05, 4.876, 18.08], [2.864, 5.794, 23.649], [9.87, 9.667, 22.192], [8.115, 1.83, 23.288], [2.598, 3.747, 16.356], [8.116, 7.079, 23.285], [2.947, 3.428, 18.361], [4.605, 2.226, 18.015], [1.443, 10.067, 17.916], [4.617, 1.832, 23.282], [4.616, 3.297, 21.893], [6.851, 10.341, 15.803], [4.724, 4.737, 18.086], [9.867, 8.232, 23.72], [4.782, 7.43, 18.005], [7.973, 0.622, 19.561], [6.365, 8.234, 23.707], [4.607, 6.075, 19.605], [4.616, 7.084, 23.277], [8.353, 9.236, 15.065], [6.364, 2.984, 23.716], [7.464, 10.21, 17.738], [1.113, 3.294, 21.892], [9.864, 5.79, 23.655], [8.123, 8.544, 21.895], [1.247, 0.673, 19.554], [9.862, 4.414, 22.185], [9.863, 2.982, 23.713], [6.361, 4.678, 20.06], [9.894, 4.704, 20.019], [8.147, 6.217, 19.553], [2.863, 4.415, 22.185], [9.84, 10.351, 19.897], [2.87, 8.233, 23.706], [2.98, 8.711, 18.138], [9.87, 0.541, 23.664], [9.851, 3.631, 18.119], [2.873, 4.697, 19.993], [2.864, 2.983, 23.712], [2.87, 9.666, 22.181], [8.122, 0.568, 21.707], [4.618, 5.819, 21.7], [9.912, 7.255, 19.386], [1.115, 1.83, 23.284], [2.871, 0.542, 23.649], [2.906, 1.913, 19.816], [4.732, 9.903, 18.106], [6.33, 7.248, 19.973], [6.395, 3.382, 18.432], [6.367, 4.415, 22.187], [8.113, 3.29, 21.892], [1.114, 7.081, 23.284], [8.426, 2.317, 18.648], [1.626, 7.256, 17.414], [8.114, 5.818, 21.703], [1.084, 6.189, 19.542], [1.061, 4.905, 17.968], [2.897, 9.878, 20.014], [1.112, 0.572, 21.703], [5.805, 8.551, 15.573], [6.373, 9.666, 22.182], [4.602, 0.802, 19.562], [8.084, 1.239, 15.017], [7.817, 0.929, 10.883], [9.909, 8.702, 17.167], [2.267, 1.152, 15.731], [6.82, 3.356, 16.376], [9.473, 10.365, 14.072], [6.409, 5.996, 16.144], [8.156, 3.169, 15.204], [3.623, 6.518, 15.364], [10.38, 3.911, 13.419], [9.352, 1.341, 12.832], [9.676, 3.19, 16.193], [3.11, 9.251, 15.992], [4.12, 8.246, 14.961], [6.389, 9.823, 20.062], [0.32, 10.46, 15.111], [5.466, 3.719, 13.84], [6.224, 8.532, 18.561], [7.636, 7.558, 17.888], [8.45, 5.169, 14.976]]}, "structure_after_r2SCAN": {"cell_angstrom": [10.5, 10.5, 29.0], "elements": "O O Si O O O O Si O O O Si O O O Si O Si Si O O O O O O O Si O Si Si O O O Si O O Si O Si O Si O O O O Si O O Si O Si O O O O Si O O Si O O Si Si O O Si Si O Si Si O O O O Hf O O O O O O O O O Hf Hf O Hf Hf O O Hf O Hf O O O Hf O Hf Hf O O O O O O Hf Hf O O O Hf Hf O O Hf O Hf O O Hf O O O Hf O O O O Hf Hf O Hf O O O Hf O O O O Hf Hf O Sr Sr Sr O Ti Sr Ti O O O O O Ti O O O Ti O O", "tags": "10001001100001100100101100100110101011111001100111110011100001001111001122121112221222121112211211212121222122111212121122221221111222112111212111111111111111111111", "positions_angstrom": [[6.449, 9.298, 9.906], [10.329, 9.98, 5.505], [3.38, 1.358, 6.208], [6.757, 5.049, 8.402], [0.747, 9.58, 10.024], [6.169, 8.656, 5.705], [4.841, 9.188, 7.888], [3.318, 9.0, 11.779], [2.976, 7.285, 19.4], [3.032, 5.545, 5.28], [8.821, 7.913, 5.581], [7.364, 7.682, 6.249], [7.902, 3.769, 6.433], [7.908, 7.305, 10.459], [3.024, 2.268, 10.509], [0.332, 0.782, 6.324], [10.494, 8.426, 7.614], [4.068, 2.12, 9.251], [10.331, 9.633, 8.703], [9.469, 2.91, 8.43], [9.034, 5.015, 10.161], [4.723, 3.605, 9.03], [6.145, 4.542, 11.112], [4.963, 0.792, 9.674], [10.488, 4.592, 6.725], [1.016, 7.548, 5.315], [9.998, 3.834, 9.647], [3.54, 8.05, 5.943], [9.413, 3.357, 6.869], [6.521, 3.579, 12.367], [5.963, 1.967, 12.213], [0.295, 0.471, 7.927], [10.191, 2.768, 10.805], [10.304, 8.426, 5.983], [8.006, 3.448, 12.873], [1.853, 0.997, 5.888], [0.491, 8.574, 11.305], [9.225, 6.197, 12.562], [2.746, 1.629, 11.974], [5.376, 1.001, 14.754], [10.345, 2.553, 12.394], [9.912, 2.078, 6.001], [6.963, 6.157, 5.945], [7.146, 2.681, 9.621], [0.88, 4.572, 9.194], [3.625, 4.202, 6.046], [1.872, 6.428, 7.446], [1.931, 8.201, 11.932], [7.66, 8.403, 9.325], [3.903, 8.853, 10.271], [6.26, 3.969, 9.544], [9.947, 9.188, 12.345], [3.558, 1.579, 7.815], [3.666, 2.724, 5.357], [3.573, 2.163, 13.276], [4.955, 9.694, 9.404], [2.993, 0.061, 11.958], [4.324, 0.111, 5.741], [2.386, 6.914, 5.962], [5.187, 4.408, 6.414], [7.48, 7.823, 7.848], [9.155, 6.399, 10.977], [4.714, 9.126, 6.286], [2.556, 3.998, 7.27], [10.473, 7.221, 10.553], [9.775, 5.316, 13.82], [5.136, 2.129, 13.658], [1.311, 1.911, 12.583], [6.7, 4.818, 6.791], [1.29, 4.928, 7.682], [0.514, 5.999, 14.64], [8.792, 9.601, 9.235], [6.5, 5.85, 23.33], [1.25, 8.604, 21.569], [2.051, 5.646, 15.841], [1.242, 5.876, 21.378], [4.342, 8.522, 12.9], [1.04, 2.326, 18.086], [6.457, 1.887, 19.544], [4.754, 8.606, 21.557], [4.753, 0.63, 21.372], [6.501, 0.6, 23.325], [8.183, 4.877, 17.766], [2.998, 5.851, 23.324], [10.003, 9.724, 21.867], [8.248, 1.887, 22.962], [2.707, 3.736, 16.061], [8.249, 7.136, 22.959], [3.09, 3.43, 18.063], [4.753, 2.239, 17.723], [1.576, 10.086, 17.601], [4.75, 1.888, 22.956], [4.749, 3.354, 21.567], [6.883, 10.289, 15.593], [4.86, 4.746, 17.777], [10.0, 8.288, 23.394], [4.898, 7.435, 17.708], [8.12, 0.629, 19.256], [6.498, 8.291, 23.381], [4.727, 6.098, 19.292], [4.75, 7.14, 22.951], [8.362, 9.167, 14.825], [6.498, 3.041, 23.391], [7.618, 10.192, 17.462], [1.246, 3.351, 21.566], [9.997, 5.846, 23.33], [8.256, 8.6, 21.569], [1.374, 0.692, 19.236], [9.995, 4.47, 21.859], [9.997, 3.039, 23.387], [6.5, 4.722, 19.743], [10.019, 4.739, 19.694], [8.284, 6.231, 19.231], [2.997, 4.472, 21.859], [9.982, 10.356, 19.596], [3.003, 8.29, 23.38], [3.116, 8.727, 17.837], [10.003, 0.598, 23.338], [9.976, 3.648, 17.818], [3.001, 4.731, 19.666], [2.998, 3.04, 23.386], [3.003, 9.723, 21.856], [8.256, 0.625, 21.381], [4.751, 5.876, 21.374], [10.046, 7.276, 19.062], [1.248, 1.887, 22.958], [3.004, 0.599, 23.323], [3.04, 1.929, 19.492], [4.89, 9.917, 17.754], [6.46, 7.276, 19.674], [6.54, 3.383, 18.169], [6.5, 4.472, 21.861], [8.246, 3.347, 21.567], [1.247, 7.138, 22.958], [8.584, 2.333, 18.393], [1.764, 7.249, 17.146], [8.247, 5.875, 21.378], [1.221, 6.22, 19.223], [1.182, 4.909, 17.659], [3.044, 9.911, 19.682], [1.246, 0.629, 21.378], [5.896, 8.487, 15.355], [6.507, 9.723, 21.856], [4.745, 0.811, 19.236], [8.131, 1.161, 14.797], [7.809, 0.923, 10.838], [10.03, 8.687, 16.864], [2.222, 1.135, 15.487], [6.946, 3.275, 16.138], [9.488, 10.29, 13.89], [6.441, 5.927, 15.87], [8.265, 3.09, 14.963], [3.749, 6.461, 15.108], [10.443, 3.919, 13.252], [9.403, 1.294, 12.678], [9.804, 3.1, 15.906], [3.2, 9.226, 15.699], [4.228, 8.188, 14.724], [6.509, 9.851, 19.744], [0.333, 10.318, 14.944], [5.588, 3.737, 13.753], [6.361, 8.525, 18.262], [7.762, 7.541, 17.58], [8.505, 5.1, 14.784]]}, "run_times": ["melt and quench of 2 cells with the learned potential PET-MAD, 64 runs (164 atoms): 2,207 to 5,026 s each on 4 vCPUs (AMD EPYC, Intel Xeon).", "r²SCAN relaxation, 128 runs (164 atoms): 118 to 1,129 s each on 16 vCPUs (AMD EPYC, Intel Xeon).", "HSE06 single point, 4 runs (164 atoms): 443 to 894 s each on 16 vCPUs (AMD EPYC, Intel Xeon)."]}